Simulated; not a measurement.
{"formula": "NbZn", "space_group": "P4/mmm", "property": "orbital make-up of the electronic states", "method": {"name": "r²SCAN, with Löwdin's projections of the states", "program": "our DFT code", "known_error": "In our tests on 61 crystals, our DFT code and VASP agreed within 0.05 eV on a centre and 1 point on a share nine times in ten, but another choice of orbitals often changes a share by 10 to 60% of itself, and typically moves a centre by 0.1 eV, or by 0.3 for an early metal's d and 0.7 for a metal's p."}, "notes": ["Our DFT code projects the states on free atoms' orbitals, made orthogonal by Löwdin's method, and our own script averages over energy, so counts and shares are approximate.", "A shell's centre is the mean energy of the middle 80% of its filled states, over all its element's atoms, and its marks are the means around their 10% and 90% points. Its count includes its share of the bonds, so a formally empty shell has one too.", "In our tests against measurement (in arXiv:1505.05245 and arXiv:2007.11150), r²SCAN put the d states of Zn and Cd 1.6 to 3.2 eV too high.", "Energies are from the Fermi level, and states are counted down to −17 eV. A shell may have gaps between its marks, so its centre is a mean and needn't be a level. Weight in a distant band can pull a mark far out, and the centre too.", "Densities of states are of both spins, and are converged to about 5%, except beside narrow peaks and in dips. Those at the Fermi level are averaged over about 0.1 eV, so beside a steep edge they take in its tail.", "The rest of the states lies in shells that aren't named, such as most elements' outer s, or in no orbital, as between the atoms. Most metals' empty p shells aren't projected on, so their neighbours' counts and shares take in part of that weight."], "structure": {"cell": {"a": 2.833, "c": 3.955}, "sites": [["Nb", "1a", 0, 0, 0], ["Zn", "1d", 0.5, 0.5, 0.5]], "relaxed_in": "r²SCAN", "starting_structure": "a calculated one from the Alexandria database"}, "values": {"filled_shells": {"Nb 4d": {"electrons_per_atom": 4.7, "centre_eV": -1.99, "lower_mark_eV": -5.1, "upper_mark_eV": -0.5}, "Zn 3d": {"electrons_per_atom": 9.9, "centre_eV": -7.31, "lower_mark_eV": -7.6, "upper_mark_eV": -7.0}}, "states_at_the_fermi_level_per_eV_per_atom": 0.43, "mean_states_per_eV_per_atom_in_ranges_from_the_fermi_level": {"−1.5 to 0 eV": 0.79, "−0.3 to 0 eV": 0.47, "0 to 0.3 eV": 0.43, "0 to 1.5 eV": 0.46}, "shares_at_the_fermi_level_percent": {"Nb 4d": 83, "Zn 3d": 1, "the rest": 15}, "states_at_the_fermi_level_per_eV_per_atom_of_its_element": {"Nb 4d": 0.72, "Zn 3d": 0.013}}, "ground_state": {"method": "r²SCAN", "program": "our DFT code", "energy_above_hull_meV_per_atom": 67, "magnetic_order": "none"}, "notes_on_the_results": {"notes": ["Within 1.5 eV of the Fermi level the density of states, per eV and atom and averaged over about 0.1 eV, is highest (1.08) at −1.25 eV. It stays above half of that from −2.68 to −0.28 eV, which reaches beyond those 1.5 eV. Within 1.5 eV of the Fermi level it is lowest (0.37) at +0.90 eV."]}, "run_times": {"this_property": ["Our DFT code, r²SCAN single point with density of states (2 atoms, 1,521 k-points, 8,993-point k-mesh for the density of states): 8 s on 4 vCPUs (AMD EPYC)."]}}